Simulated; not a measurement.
{"material": "P-62m TaN(10-11) on Pbcn W₂C(101)", "family": "joints between two conductors", "design": {"substrate": "W2C", "film": "TaN", "fit": 1}, "method": "One abrupt interface between two stoichiometric slabs in vacuum, at 0 K, with the film strained to the substrate. Indices are on the axes of each space group's standard setting. Each crystal was relaxed beforehand in r²SCAN+rVV10 in VASP. The learned potential PET-MAD ranked its faces and endings, and with D3 chose the arrangement, and but for magnetic metals and some other magnets set the film's thinning and inner displacements and each slab's far face, which DFT holds as they are. r²SCAN+rVV10 in our DFT code (PAW, 480 eV, dipole correction) relaxed up to 6 Å on each side of the interface, and the same atoms of each slab alone, for up to three pairs of endings. The values are those of the pair with the highest work of separation less the cost of its two cuts, which is the potential's less what the bare slabs gain in DFT.", "check_against_measurements": {"summary": "The works were compared with published values for 30 pairs. The 6 pairs of solid elements, whose values rest on estimated surface energies, were 0.27 J/m² off (root mean square), but the 24 of a metal on a carbide, nitride or boride, mostly measured as liquid drops and then raised by 28% (the median by which the solid metals' calculated surface energies exceed their liquids' measured surface tensions), were 1.3 J/m² too high on average, and their differences hardly beat predicting none (1.15 against 1.26 J/m²). The work functions of 41 faces, nearly all of elements, were 0.31 eV off, and 0.11 eV too low on average. Works between other compounds, and the distance, are unchecked. About a fifth of the library was added after this comparison: most of its magnets, ordered alloys and semimetals, every crystal of over 24 atoms, and those with Pr, Nd or a noble gas.", "properties": {"work of separation": {"bar": "missed, with an error in a change of 1.18 J/m², against a bar of 0.45 and 1.44 for predicting no change", "least_change_taken_as_resolved": "1.45 J/m²"}, "contact potential": {"bar": "missed, with an error in a change of 0.41 eV, against a bar of 0.30 and 0.82 for predicting no change", "least_change_taken_as_resolved": "0.45 eV"}}}, "warnings": ["Nothing tests how far the two crystals would react in time, or whether this interface could be grown. Other faces, endings or oxygen contents can give very different values."], "substrate": {"formula": "W2C", "space_group": "Pbcn", "lattice_lengths_A": [4.705, 6.063, 5.194], "face": "(101)", "cells_in_the_ending": 1, "outer_planes_before_relaxing": "W₂, WC₂ at 0.4 Å, W at 0.6 Å, W₂ at 1.8 Å", "on_the_relaxed_bare_face": "each element's outermost atom lies at a depth of 0.0 Å for C and 0.3 Å for W", "bare_work_function_eV": 4.55}, "film": {"formula": "TaN", "space_group": "P-62m", "lattice_lengths_A": [5.193, 5.193, 2.905], "face": "(10-11)", "cells_in_the_ending": 1, "outer_planes_before_relaxing": "N, Ta at 0.6 Å, TaN at 1.0 Å, Ta at 1.4 Å", "on_the_relaxed_bare_face": "each element's outermost atom lies at a depth of 0.0 Å for N and 0.5 Å for Ta", "note": "The lattice lengths are the unstrained crystal's, and the bare levels the strained film's.", "bare_work_function_eV": 4.09}, "fit": "3 cells of TaN(10-11) on 2 of W₂C(101), with [11-2-3] along [010], in 85.0 Å² and 174 atoms; the film is strained by +4.2% and −2.2% in the plane and −0.3% along its normal", "values": {"work_of_separation_J_per_m2": 3.54, "shortest_distance_across_A": 2.05, "contact_potential_eV": -0.46}, "standard_errors": {"contact_potential_eV": 0.13, "shortest_distance_across_A": 0.03}, "definitions": {"work_of_separation_J_per_m2": "The energy to part the interface into two relaxed slabs, with the film still strained.", "shortest_distance_across_A": "The shortest distance between an atom of the substrate and one of the film.", "contact_potential_eV": "The film's work function less the substrate's, on the bare faces that join.", "standard_errors": "Rough allowances for tied endings, a field in a slab, charge in r²SCAN's bands or a semimetal's gap on the k-mesh. They aren't statistical, and leave out the method's own error."}, "search": ["the learned potential PET-MAD, with D3's dispersion, relaxed 96 placings of 3 pairs of endings, and has a work of separation of 3.81 J/m² for this one", "W₂C ends, before relaxing and in one cell of its face, in W₂, WC₂ at 0.4 Å, W at 0.6 Å, W₂ at 1.8 Å", "TaN ends, before relaxing and in one cell of its face, in N, Ta at 0.6 Å, TaN at 1.0 Å, Ta at 1.4 Å"], "other_endings": ["in the same DFT with W₂C ending in W, W₂ at 1.2 Å, WC₂ at 1.5 Å, W at 1.7 Å (the cut goes through a plane of W₂, and leaves it partly filled, with W), which ranks 0.08 J/m² behind: contact potential −0.20 eV and work of separation 3.54 J/m², with a bare work function of 4.29 eV for W₂C and N–W nearest across (its joined cell's furthest atom, of W, moved 0.79 Å)", "in the same DFT with W₂C ending in WC₂, W₂ at 0.5 Å, W₂ at 1.7 Å, WC₂ at 2.1 Å (the cut goes through a plane of W₂C₂, and leaves it partly filled, with WC₂), which ranks 0.25 J/m² behind: contact potential −0.48 eV and work of separation 3.37 J/m², with a bare work function of 4.57 eV for W₂C and Ta–C nearest across (its joined cell's furthest atom, of N, moved 1.24 Å; less sure, for a rearranged joined cell)", "another pair of endings ties with the first, in this ranking or in the potential's alone, so its values could have come first"], "bonding": "shortest distance across 2.05 Å (N–W, the film's atom first); contacts within 1.17 times their covalent radii and 0.7 Å of both atoms' shortest: N–W 7.1 per nm² at 2.05–2.37 Å, Ta–C 3.5 per nm² at 2.17–2.77 Å, Ta–W 7.1 per nm² at 2.52–3.00 Å", "structure": {"cell_A": [[6.063, 0.0, 0.0], [0.0, 14.016, 0.0], [0.0, 0.0, 38.4]], "symbols": "W W C C W W W W C C W W W W C C W W W W C C W W W W C C W W W W C C W W W W C C W W W W C C W W W W C C W W W W C C W W W W C C W W W W C C W W W W C C W W W W C C W W N Ta Ta N Ta N N Ta Ta N Ta N N Ta Ta N Ta N N Ta Ta N Ta N N Ta Ta N Ta N N Ta Ta N Ta N N Ta Ta N Ta N N Ta Ta N Ta N N Ta Ta N Ta N N Ta Ta N Ta N N Ta Ta N Ta N N Ta Ta N Ta N N Ta Ta N Ta N N Ta Ta N Ta N N Ta Ta N Ta N", "substrate_atoms": 84, "positions_from_the_learned_potential_A": [[3.8, 2.78, 7.42], [0.66, 2.98, 7.5], [2.15, 1.5, 7.27], [0.71, 5.0, 7.49], [0.86, 14.01, 7.93], [3.63, 0.19, 8.05], [2.31, 4.92, 8.92], [5.31, 4.87, 9.06], [3.77, 3.43, 9.31], [5.33, 6.93, 9.29], [5.35, 2.01, 9.55], [2.25, 1.97, 9.59], [3.78, 6.79, 10.75], [0.76, 6.77, 10.78], [2.3, 5.33, 11.01], [0.74, 1.85, 11.08], [0.75, 3.95, 11.3], [3.79, 3.89, 11.35], [2.29, 1.73, 12.49], [5.32, 1.69, 12.54], [3.77, 0.27, 12.8], [5.33, 3.78, 12.8], [5.32, 5.86, 13.05], [2.29, 5.82, 13.1], [3.77, 3.65, 14.19], [0.75, 3.6, 14.27], [2.3, 2.18, 14.56], [0.74, 5.71, 14.5], [0.74, 0.78, 14.82], [3.79, 0.7, 14.86], [2.26, 5.6, 15.91], [5.31, 5.58, 15.97], [3.79, 4.12, 16.19], [5.33, 0.62, 16.34], [5.33, 2.7, 16.5], [2.35, 2.59, 16.6], [3.77, 0.56, 17.75], [0.74, 0.49, 17.85], [2.18, 6.16, 18.11], [0.74, 2.49, 17.95], [0.77, 4.47, 18.07], [3.61, 4.76, 18.11], [3.8, 9.78, 7.42], [0.66, 9.99, 7.5], [2.15, 8.51, 7.27], [0.71, 12.01, 7.49], [0.86, 7.0, 7.93], [3.63, 7.19, 8.05], [2.31, 11.93, 8.92], [5.31, 11.88, 9.06], [3.77, 10.43, 9.31], [5.33, 13.94, 9.29], [5.35, 9.02, 9.55], [2.25, 8.98, 9.59], [3.78, 13.8, 10.75], [0.76, 13.77, 10.78], [2.3, 12.34, 11.01], [0.74, 8.86, 11.08], [0.75, 10.95, 11.3], [3.79, 10.9, 11.35], [2.29, 8.74, 12.49], [5.32, 8.7, 12.54], [3.77, 7.28, 12.8], [5.33, 10.78, 12.8], [5.32, 12.87, 13.05], [2.29, 12.83, 13.1], [3.79, 10.69, 14.25], [0.75, 10.63, 14.31], [2.3, 9.23, 14.58], [0.76, 12.71, 14.56], [0.75, 7.82, 14.79], [3.77, 7.75, 14.85], [2.32, 12.58, 16.01], [5.33, 12.57, 16.05], [3.82, 11.14, 16.34], [5.28, 7.67, 16.3], [5.4, 9.78, 16.56], [2.37, 9.65, 16.66], [3.82, 7.5, 17.8], [0.85, 7.52, 17.6], [2.35, 13.05, 18.03], [0.88, 9.48, 18.17], [0.79, 11.5, 18.25], [3.96, 11.73, 18.4], [5.1, 2.48, 31.13], [3.98, 4.01, 30.53], [2.84, 7.35, 30.24], [3.83, 9.07, 30.34], [0.13, 5.79, 29.85], [3.97, 5.82, 29.36], [3.75, 3.09, 28.76], [2.41, 4.77, 28.25], [5.58, 3.29, 27.85], [0.27, 5.16, 27.83], [4.62, 6.55, 27.44], [2.52, 6.44, 26.89], [4.31, 8.43, 26.35], [0.94, 5.44, 25.81], [4.07, 3.96, 25.39], [4.83, 5.83, 25.4], [3.15, 7.24, 24.99], [5.09, 2.44, 24.49], [2.83, 9.12, 23.91], [5.53, 6.12, 23.38], [2.63, 4.64, 22.99], [3.37, 6.51, 22.99], [5.77, 3.21, 22.62], [3.62, 3.09, 22.1], [5.5, 5.11, 21.51], [4.01, 6.79, 20.95], [3.17, 9.88, 20.37], [5.97, 2.47, 20.66], [4.42, 3.82, 20.3], [4.17, 8.32, 19.56], [3.08, 11.82, 31.13], [1.96, 13.35, 30.53], [0.82, 2.68, 30.24], [1.8, 4.4, 30.34], [4.17, 1.12, 29.85], [1.95, 1.15, 29.36], [1.73, 12.43, 28.76], [0.39, 0.1, 28.25], [3.55, 12.63, 27.85], [4.31, 0.49, 27.83], [2.6, 1.88, 27.44], [0.49, 1.77, 26.89], [2.29, 3.76, 26.35], [4.98, 0.77, 25.81], [2.05, 13.31, 25.39], [2.81, 1.16, 25.4], [1.15, 2.55, 25.0], [3.05, 11.8, 24.44], [0.84, 4.44, 23.94], [3.51, 1.43, 23.38], [0.59, 13.98, 22.97], [1.37, 1.81, 22.97], [3.69, 12.57, 22.53], [1.58, 12.48, 22.01], [3.45, 0.46, 21.49], [2.01, 2.15, 20.9], [1.25, 5.36, 20.55], [3.88, 11.85, 20.5], [2.24, 13.35, 20.15], [2.35, 3.83, 19.66], [1.06, 7.15, 31.13], [6.0, 8.68, 30.53], [4.86, 12.02, 30.24], [5.85, 13.74, 30.34], [2.15, 10.46, 29.85], [6.0, 10.49, 29.36], [5.77, 7.76, 28.76], [4.43, 9.44, 28.25], [1.53, 7.96, 27.85], [2.29, 9.84, 27.83], [0.58, 11.22, 27.44], [4.54, 11.12, 26.89], [0.27, 13.1, 26.35], [2.96, 10.11, 25.81], [0.03, 8.64, 25.39], [0.79, 10.5, 25.4], [5.17, 11.9, 24.99], [1.04, 7.13, 24.47], [4.86, 13.77, 23.9], [1.47, 10.79, 23.34], [4.59, 9.31, 22.92], [5.37, 11.16, 22.96], [1.65, 7.94, 22.56], [5.62, 7.78, 22.01], [1.36, 9.82, 21.4], [5.98, 11.55, 20.92], [5.18, 0.67, 20.36], [1.88, 7.24, 20.66], [0.12, 8.65, 20.09], [0.24, 13.18, 19.54]], "relaxed_positions_A": [[3.8, 2.78, 7.42], [0.66, 2.98, 7.5], [2.15, 1.5, 7.27], [0.71, 5.0, 7.49], [0.86, 14.01, 7.93], [3.63, 0.19, 8.05], [2.31, 4.92, 8.92], [5.31, 4.87, 9.06], [3.77, 3.43, 9.31], [5.33, 6.93, 9.29], [5.35, 2.01, 9.55], [2.25, 1.97, 9.59], [3.78, 6.79, 10.75], [0.76, 6.77, 10.78], [2.3, 5.33, 11.01], [0.74, 1.85, 11.08], [0.75, 3.95, 11.3], [3.79, 3.89, 11.35], [2.29, 1.73, 12.49], [5.32, 1.69, 12.54], [3.77, 0.27, 12.8], [5.33, 3.78, 12.8], [5.32, 5.86, 13.05], [2.29, 5.82, 13.1], [3.76, 3.64, 14.2], [0.72, 3.59, 14.28], [2.29, 2.17, 14.57], [0.72, 5.69, 14.51], [0.73, 0.77, 14.82], [3.79, 0.69, 14.86], [2.27, 5.57, 15.91], [5.3, 5.55, 15.99], [3.79, 4.09, 16.21], [5.32, 0.59, 16.36], [5.35, 2.68, 16.49], [2.36, 2.58, 16.6], [3.77, 0.57, 17.79], [0.73, 0.48, 17.85], [2.15, 6.15, 18.12], [0.7, 2.47, 17.98], [0.76, 4.46, 18.04], [3.58, 4.76, 18.13], [3.8, 9.78, 7.42], [0.66, 9.99, 7.5], [2.15, 8.51, 7.27], [0.71, 12.01, 7.49], [0.86, 7.0, 7.93], [3.63, 7.19, 8.05], [2.31, 11.93, 8.92], [5.31, 11.88, 9.06], [3.77, 10.43, 9.31], [5.33, 13.94, 9.29], [5.35, 9.02, 9.55], [2.25, 8.98, 9.59], [3.78, 13.8, 10.75], [0.76, 13.77, 10.78], [2.3, 12.34, 11.01], [0.74, 8.86, 11.08], [0.75, 10.95, 11.3], [3.79, 10.9, 11.35], [2.29, 8.74, 12.49], [5.32, 8.7, 12.54], [3.77, 7.28, 12.8], [5.33, 10.78, 12.8], [5.32, 12.87, 13.05], [2.29, 12.83, 13.1], [3.77, 10.68, 14.23], [0.73, 10.61, 14.31], [2.3, 9.21, 14.59], [0.74, 12.7, 14.56], [0.74, 7.79, 14.79], [3.74, 7.72, 14.85], [2.31, 12.59, 16.0], [5.3, 12.56, 16.04], [3.81, 11.13, 16.3], [5.27, 7.64, 16.27], [5.4, 9.74, 16.51], [2.39, 9.65, 16.65], [3.86, 7.44, 17.8], [0.85, 7.52, 17.57], [2.37, 13.03, 18.01], [0.85, 9.46, 18.12], [0.76, 11.46, 18.24], [3.89, 11.65, 18.35], [5.13, 2.43, 31.12], [4.01, 3.96, 30.52], [2.86, 7.3, 30.23], [3.85, 9.03, 30.33], [0.16, 5.75, 29.84], [4.0, 5.77, 29.36], [3.77, 3.05, 28.76], [2.44, 4.73, 28.24], [5.6, 3.24, 27.84], [0.29, 5.12, 27.82], [4.64, 6.51, 27.43], [2.54, 6.4, 26.88], [4.34, 8.38, 26.35], [0.97, 5.4, 25.81], [4.1, 3.92, 25.38], [4.85, 5.79, 25.4], [3.17, 7.2, 24.99], [5.11, 2.38, 24.48], [2.83, 9.06, 23.91], [5.53, 6.09, 23.37], [2.64, 4.59, 23.0], [3.38, 6.48, 23.0], [5.78, 3.17, 22.61], [3.65, 3.04, 22.1], [5.47, 5.07, 21.51], [3.97, 6.75, 20.97], [3.18, 9.89, 20.44], [6.04, 2.45, 20.67], [4.45, 3.74, 20.27], [4.18, 8.3, 19.63], [3.11, 11.78, 31.12], [1.98, 13.31, 30.52], [0.84, 2.63, 30.23], [1.83, 4.36, 30.33], [4.2, 1.07, 29.84], [1.98, 1.1, 29.36], [1.75, 12.39, 28.76], [0.42, 0.06, 28.24], [3.58, 12.59, 27.84], [4.34, 0.45, 27.82], [2.62, 1.84, 27.43], [0.52, 1.73, 26.88], [2.31, 3.71, 26.35], [5.01, 0.73, 25.81], [2.07, 13.27, 25.38], [2.83, 1.11, 25.4], [1.17, 2.51, 25.0], [3.07, 11.74, 24.44], [0.84, 4.38, 23.95], [3.53, 1.38, 23.38], [0.61, 13.95, 22.96], [1.4, 1.79, 22.97], [3.72, 12.53, 22.53], [1.59, 12.42, 22.01], [3.45, 0.41, 21.5], [2.07, 2.11, 20.91], [1.26, 5.3, 20.6], [3.91, 11.81, 20.5], [2.25, 13.3, 20.16], [2.34, 3.81, 19.67], [1.08, 7.1, 31.12], [6.03, 8.64, 30.52], [4.88, 11.98, 30.23], [5.87, 13.7, 30.33], [2.18, 10.42, 29.84], [6.02, 10.45, 29.36], [5.79, 7.72, 28.76], [4.46, 9.4, 28.24], [1.56, 7.92, 27.84], [2.32, 9.79, 27.82], [0.6, 11.18, 27.43], [4.56, 11.07, 26.88], [0.29, 13.06, 26.35], [2.99, 10.07, 25.81], [0.05, 8.59, 25.38], [0.81, 10.46, 25.4], [5.19, 11.86, 24.98], [1.04, 7.07, 24.46], [4.87, 13.72, 23.91], [1.49, 10.75, 23.34], [4.62, 9.28, 22.93], [5.4, 11.14, 22.96], [1.64, 7.89, 22.56], [5.6, 7.74, 22.0], [1.35, 9.77, 21.42], [6.01, 11.52, 20.9], [5.21, 0.64, 20.41], [1.87, 7.18, 20.66], [0.12, 8.62, 20.06], [0.27, 13.15, 19.54]], "largest_force_eV_per_A": 0.019}, "run_times": ["structure search with the learned potential PET-MAD and D3 (174 atoms): 419 s on 16 vCPUs (AMD EPYC).", "r²SCAN+rVV10 relaxation of a slab in our DFT code, 7 runs (84 to 174 atoms): 105 to 840 s each on 16 vCPUs (AMD EPYC).", "r²SCAN+rVV10 single point of a slab in our DFT code, 7 runs (84 to 174 atoms): 30 to 351 s each on 16 vCPUs (AMD EPYC)."]}